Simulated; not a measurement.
{"formula": "YIrAl", "space_group": "Pnma", "property": "electric field gradients and quadrupole couplings", "method": {"name": "r²SCAN", "program": "dft", "known_error": "These runs use's own PAW data, which differ from the ground state's."}, "notes": ["The gradients are for atoms at rest. Vzz is the tensor's principal value of largest size. A coupling is the size of eQVzz/h, for the isotope's tabulated quadrupole moment Q (Stone, IAEA, INDC(NDS)-0833, 2021).", "Spin–orbit coupling is left out, which can move the gradients at and beside Ir. In our tests it moved some heavy elements' by next to nothing, and Bi's in Bi₂Se₃ by over half."], "caution": "Some of these results are doubtful; see the notes after them.", "structure": {"cell": {"a": 6.869, "b": 4.219, "c": 7.904}, "sites": [["Y", "4c", 0.0311, 0.25, 0.1794], ["Ir", "4c", 0.2701, 0.25, 0.8794], ["Al", "4c", 0.1387, 0.25, 0.5603]], "relaxed_in": "r²SCAN", "starting_structure": "a calculated one from the Materials Cloud three-dimensional crystals database, as copied in the data set Massive Atomic Diversity"}, "values": {"sites": {"Y": {"Vzz_1e21_V_per_m2": 3.65, "asymmetry": 0.55}, "Ir": {"Vzz_1e21_V_per_m2": 23.0, "asymmetry": 0.27, "Vzz_axis": "at 40° to its shortest bond (to Al)", "isotope": "191Ir", "quadrupole_coupling_size_MHz": 453, "highest_NQR_line_MHz": 229}, "Al": {"Vzz_1e21_V_per_m2": -1.43, "asymmetry": 0.26, "isotope": "27Al", "quadrupole_coupling_size_MHz": 5.08, "highest_NQR_line_MHz": 1.5}}}, "ground_state": {"method": "r²SCAN", "program": "dft", "energy_above_hull_meV_per_atom": 0, "magnetic_order": "none"}, "notes_on_the_results": {"notes": ["By Löwdin's projections in the DFT code, Ir's d orbitals hold 8.22 electrons, and dxy + dx²−y² − (dxz + dyz)/2 − dz² is −0.05, with z along the axis of Vzz. These counts move charge from anions to cations, so they compare only between sites with like neighbours, and to about 0.03 electron. A positive imbalance makes Vzz more positive, but uneven p orbitals, which aren't counted, often outweigh it.", "The gradient at Ir is less sure than the known error says.", "At Y and Al, a coarser mesh of k-points may change the gradient by up to a quarter, or by 0.04 × 10²¹ V/m² where it is small."]}, "run_times": {"this_property": ["r²SCAN single point with electric field gradients (12 atoms, 792 k-points): 67 s on 4 vCPUs (Intel Xeon).", "r²SCAN single point with electric field gradients on a coarser k-mesh as a check (12 atoms, 400 k-points): 64 s on 4 vCPUs (Intel Xeon).", "r²SCAN single point (12 atoms, 400 k-points): 8 s on 16 vCPUs (AMD EPYC).", "Together these used 11 vCPU-minutes."]}}